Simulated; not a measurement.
{"formula": "VRe2O9", "space_group": "Cmc2_1", "property": "band gap", "method": {"name": "HSE06, without phonons or spin–orbit coupling, but for the values that name the coupling", "program": "dft", "known_error": "In our tests on seven magnetic oxides of Ti or V, HSE06's gap was 0.9 to 2.2 eV wider than the measured one."}, "notes": ["Whether the gap is direct is judged in the zone of the magnetic cell, which is twice as large as the crystal's primitive cell and folds its bands.", "Excitations within a partly filled d shell can absorb light far below this gap.", "That is with the moments along c, and is only an estimate, since a magnet's band edges may be other states in the two methods.", "The remaining notes are on the crystal's structure and ground state.", "r²SCAN+U+rVV10 can choose the wrong magnetic order, or give one to a crystal that really has none.", "A U can give moments to a compound with one d electron that really has none, as it does the metal SrVO₃, and VO₂, whose ions really pair."], "values": {"band_gap_eV": 3.27, "gap_type": "direct", "least_direct_gap_eV": 3.27, "band_gap_with_spin_orbit_eV": 3.22, "sizes_of_the_largest_moments_within_atomic_spheres_μB": {"V": 0.68, "O": 0.13}}, "structure": {"cell": {"a": 5.675, "b": 14.418, "c": 8.733}, "sites": [["V", "4a", 0, 0.1153, 0], ["Re", "4a", 0, 0.2265, 0.4144], ["Re", "4a", 0, 0.4728, 0.0937], ["O", "4a", 0, 0.0623, 0.8434], ["O", "4a", 0, 0.1312, 0.5286], ["O", "4a", 0, 0.1901, 0.2268], ["O", "4a", 0, 0.3939, 0.2402], ["O", "4a", 0, 0.4158, 0.9227], ["O", "8b", 0.2491, 0.4563, 0.6063], ["O", "8b", 0.2446, 0.2119, 0.9583]], "relaxed_in": "r²SCAN+U+rVV10 (U = 1 eV on V)", "starting_structure": "a measured one from the Crystallography Open Database"}, "ground_state": {"method": "r²SCAN+U+rVV10", "program": "dft", "energy_above_hull_meV_per_atom": 0, "band_gap_eV": 2.09, "band_gap_with_spin_orbit_eV": 2.04, "magnetic_order": "antiferromagnetic"}, "notes_on_the_results": {"notes": ["The gap with spin–orbit coupling is HSE06's, less the 0.05 eV that the coupling takes from the gap in r²SCAN+U+rVV10 on this structure."]}, "run_times": {"this_property": ["HSE06 single point with band energies (48 atoms, 12 k-points, bands at 6 k-points, spin-polarised): 2.1 min on 32 vCPUs (AMD EPYC)."]}}